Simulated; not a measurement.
{"formula": "BiGaTe", "space_group": "Cm", "property": "point defect", "of": {"defect": "Bi vacancy", "site": ["Bi", "2a", 0, 0, 0]}, "method": {"name": "HSE06 supercell at one k-point, with the atoms held where r²SCAN+rVV10 left them after a search in PBEsol, and corrected for its size", "program": "VASP 6.6.1, with our DFT code for the band gap and the permittivities, and pydefect 0.10.1 for the correction"}, "notes": ["Charges from +3 to −1 were calculated, in a supercell of 48 atoms whose images lie 10.8 Å apart. There, at one mean-value k-point, away from Γ, VASP relaxed 15 defect structures with PBEsol, and then, with r²SCAN+rVV10, the best at each charge that the defect held. A relaxation stops, often at its first step in the second functional, once it is predicted to gain under 4 meV more in the first or 8 meV in the second, and that gain is counted. One that runs out of steps may have up to 50 meV left. The size correction (after Kumagai and Oba) uses a static permittivity of 9.5 to 13.8 by axis. Of two sites it is on the one that is lowest at a charge of +1, by 0.39 eV in PBEsol. Its other charges were started only there, and on another site its levels may differ.", "Only the nearest neighbours are listed, so longer bonds may be left out.", "The remaining notes are on the crystal's structure and ground state.", "The ground state's two gaps alone don't show whether spin–orbit coupling has inverted the bands.", "Without spin–orbit coupling, the gap in r²SCAN+rVV10 of a compound of Pb, Bi or Po can be far wider than the real one, as it is in PbTe and Bi₂Te₃.", "With spin–orbit coupling a gap in r²SCAN+rVV10 is usually too narrow, unless the bands are inverted, so it needn't be nearer the real one than the gap without."], "structure": {"cell": {"a": 16.307, "b": 4.151, "c": 6.856, "beta": 115.49}, "sites": [["Bi", "2a", 0, 0, 0], ["Bi", "2a", 0.4931, 0, 0.678], ["Ga", "2a", 0.1836, 0, 0.2512], ["Ga", "2a", 0.674, 0, 0.7872], ["Te", "2a", 0.2502, 0, 0.6809], ["Te", "2a", 0.7798, 0, 0.2101]], "relaxed_in": "r²SCAN+rVV10", "starting_structure": "a calculated one from the Alexandria database"}, "values": {"host_band_gap_eV": 1.5, "stable_charges": [1, 0, -1], "transition_levels": [{"charges": "+1/0", "above_valence_band_eV": 0.18, "below_conduction_band_eV": 1.32}, {"charges": "0/-1", "above_valence_band_eV": 0.95, "below_conduction_band_eV": 0.54}]}, "ground_state": {"method": "r²SCAN+rVV10", "program": "our DFT code", "energy_above_hull_meV_per_atom": 52, "magnetic_order": "none"}, "notes_on_the_results": {"notes": ["VASP then ran HSE06 on three of the defect's structures and on the perfect cell, with the atoms held. Those are the states that were stable in r²SCAN or might become so, and the hybrid hasn't tested any other charge. The valence-band top is the perfect cell's highest level, moved by r²SCAN's step from its k-point to the true top, and the gap of 1.5 eV is HSE06's by our DFT code. These values leave out spin–orbit coupling, which narrows the ground state's gap by 0.59 eV.", "As the Fermi level rises through the gap, the defect's charge goes from +1 to 0, then −1. (+1/0) lies 0.18 eV above the valence-band top and 1.32 eV below the conduction-band bottom. (0/−1) lies 0.95 eV above the valence-band top and 0.54 eV below the conduction-band bottom.", "Counting from the valence-band top, the study from r²SCAN+rVV10's energies, in the same gap, has (+1/0) at 0.13 eV; (0/−1) at 0.92 eV.", "At a charge of +1, one Bi atom nearby moves 1.6 Å, to lie between two empty sites, and then has 2 Ga at 2.78 Å and 2 Bi at 3.19 Å. At a charge of 0, with one unpaired electron and 76% of the atoms' spin on two Bi, one Bi atom nearby moves 1.6 Å, to lie between two empty sites, and then has 2 Ga at 2.80 Å and 2 Bi at 3.26 to 3.30 Å. At a charge of −1, one Bi atom nearby moves 1.5 Å, to lie between two empty sites, and then has 2 Ga at 2.79 Å and 1 Bi at 3.31 Å."], "on_the_method": {"known_error": "This sort of defect wasn't checked systematically, but donors' levels deeper than 0.1 eV were 0.3 eV from measured ones on average, and anion vacancies' 0.5 eV."}}, "run_times": {"this_property": ["Our DFT code, r²SCAN single point, 2 runs (6 atoms): 8 s (48 k-points) and 18 s (200 k-points) on 4 vCPUs (AMD EPYC).", "Our DFT code, r²SCAN single point with band energies, 5 runs (6 atoms): from 10 s (48 k-points, bands at 11 k-points) to 24 s (135 k-points, bands at 4 k-points) on 4 vCPUs, summing to 90 s.", "Our DFT code, HSE06 single point with band energies (6 atoms, 80 k-points, bands at 5 k-points): 3.4 min on 16 vCPUs (Intel Xeon).", "Our DFT code, r²SCAN DFPT Γ-point phonons, permittivity and Born charges with their ground state (6 atoms, 135 k-points, 525-point k-mesh for the density and further k-points of its own for the field's response): 2.6 min on 16 vCPUs (Intel Xeon).", "pydefect, finite-size charge corrections, 16 runs: 2 to 3 s each on 4 vCPUs (Intel Xeon), summing to 33 s.", "Its runs, timed or not, include those on the perfect crystal, and the semilocal search for the defect's structures."]}}